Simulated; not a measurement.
{"formula": "ZrIn2Al", "space_group": "P4/mmm", "property": "orbital make-up of the electronic states", "method": {"name": "r²SCAN, with Löwdin's projections of the states", "program": "our DFT code", "known_error": "In our tests on 61 crystals, our DFT code and VASP agreed within 0.05 eV on a centre and 1 point on a share nine times in ten, but another choice of orbitals often changes a share by 10 to 60% of itself, and typically moves a centre by 0.1 eV, or by 0.3 for an early metal's d and 0.7 for a metal's p."}, "notes": ["Our DFT code projects the states on free atoms' orbitals, made orthogonal by Löwdin's method, and our own script averages over energy, so counts and shares are approximate.", "A shell's centre is the mean energy of the middle 80% of its filled states, over all its element's atoms, and its marks are the means around their 10% and 90% points. Its count includes its share of the bonds, so a formally empty shell has one too.", "Energies are from the Fermi level, and states are counted down to −17 eV. A shell may have gaps between its marks, so its centre is a mean and needn't be a level. Weight in a distant band can pull a mark far out, and the centre too.", "Densities of states are of both spins, and are converged to about 5%, except beside narrow peaks and in dips. Those at the Fermi level are averaged over about 0.1 eV, so beside a steep edge they take in its tail.", "The rest of the states lies in shells that aren't named, such as most elements' outer s, or in no orbital, as between the atoms. Most metals' empty p shells aren't projected on, so their neighbours' counts and shares take in part of that weight.", "These states are calculated without spin–orbit coupling, which would split In 5p."], "structure": {"cell": {"a": 4.253, "c": 4.547}, "sites": [["Zr", "1a", 0, 0, 0], ["In", "2e", 0, 0.5, 0.5], ["Al", "1c", 0.5, 0.5, 0]], "relaxed_in": "r²SCAN", "starting_structure": "a calculated one from the Alexandria database"}, "values": {"filled_shells": {"Zr 4d": {"electrons_per_atom": 3.4, "centre_eV": -2.43, "lower_mark_eV": -5.7, "upper_mark_eV": -0.5}, "In 5s": {"electrons_per_atom": 1.0, "centre_eV": -6.5, "lower_mark_eV": -9.7, "upper_mark_eV": -2.5}, "In 5p": {"electrons_per_atom": 2.1, "centre_eV": -4.04, "lower_mark_eV": -8.2, "upper_mark_eV": -1.1}, "Al 3p": {"electrons_per_atom": 2.0, "centre_eV": -3.8, "lower_mark_eV": -8.3, "upper_mark_eV": -1.4}}, "states_at_the_fermi_level_per_eV_per_atom": 0.47, "mean_states_per_eV_per_atom_in_ranges_from_the_fermi_level": {"−1.5 to 0 eV": 0.33, "−0.3 to 0 eV": 0.41, "0 to 0.3 eV": 0.49, "0 to 1.5 eV": 0.67}, "shares_at_the_fermi_level_percent": {"Zr 4d": 45, "In 5p": 27, "In 5s": 7, "Al 3p": 7, "the rest": 14}, "states_at_the_fermi_level_per_eV_per_atom_of_its_element": {"Zr 4d": 0.85, "In 5s": 0.067, "In 5p": 0.25, "Al 3p": 0.13}}, "ground_state": {"method": "r²SCAN", "program": "our DFT code", "energy_above_hull_meV_per_atom": 112, "magnetic_order": "none"}, "notes_on_the_results": {"notes": ["Within 1.5 eV of the Fermi level the density of states, per eV and atom and averaged over about 0.1 eV, is highest (1.03) at +1.45 eV. Within 1.5 eV of the Fermi level it is lowest (0.28) at −1.35 eV."]}, "run_times": {"this_property": ["Our DFT code, r²SCAN single point with density of states (4 atoms, 8×8×8 k-mesh, 3,840-point k-mesh for the density of states): 10 s on 4 vCPUs (AMD EPYC)."]}}